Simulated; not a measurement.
{"formula": "BaTiO3", "space_group": "R3m", "property": "a dopant's or impurity's charge states, levels and formation energy", "of": {"defect": "P on Ti's site"}, "series": ["Guests on Ti's site in BaTiO3 (R3m)", "P on Ti's site in different crystals"], "results": {"r²SCAN": {"method": {"name": "r²SCAN supercell at one k-point, searched from several starting structures in PBEsol, corrected for its size, and set against HSE06's band edges, with the energies of the states that are stable or nearly so from a larger supercell of 130 atoms", "program": "VASP 6.6.1 for the supercells and the alignment of the band edges, and our DFT code for the host's permittivities, gap in HSE06 and competing phases, with our own scripts for the search, the relaxations and the size correction", "known_error": "As it's run here, 16 levels of single donors were 0.12 eV from measured ones on average, or 39% of their mean depth. It gave no value for 4 more, which may be the harder ones. The tests of the method as it's run here weren't blind: the calculation, and our rules for which values count, were refined after results on those cases had been seen, though nothing was fitted to them. With earlier builds and no larger supercell, a blind test missed our pass mark on 20 donors, whose depths were 0.15 eV from measured ones on average (75% of the mean depth). Formation energies were checked only for 8 interstitial 3d metals in Si, and were 0.43 eV (16%) from measured ones on average, and mostly too low.", "formation_energies": "They are VASP's, all raised by 0.01 eV, which is our DFT code's difference from it on single points at a charge of +1, each with its own elements. That is because VASP's PAW files here are lighter."}, "values": {"host_band_gap_in_HSE06_eV": 3.96, "stable_charges": [1], "further_charges_may_be_stable": true, "transition_levels": [], "formation_energy_with_fermi_level_at_valence_band_top_eV": {"+1": -1.02}, "formation_energy_with_fermi_level_in_mid_gap_eV": 0.96, "growth_for_these_energies": {"favours_the_defect": "most", "chemical_potentials_from_elements_at_0_K_eV": {"P": -0.31, "Ti": -2.33}, "in_equilibrium_with": ["solid TiP from the Materials Project", "solid Ba₃(PO₄)₂ from the Materials Project", "solid Ba₄Ti₁₂O₂₇ from the Materials Project"]}}, "bader_charges": {"method": "Bader's partition of r²SCAN's density in our DFT code, on VASP's structures and spins, in units of e. They are usually much smaller than formal charges.", "by_the_cell's_charge": {"+1": {"guest": 3.85, "atom_that_it_replaces": 2.3, "nearest_neighbours": [{"element": "O", "count": 4, "mean_charge": -1.57, "in_the_perfect_crystal": -1.29}]}}}, "second_code": {"method": "Our DFT code repeated the stable states in r²SCAN as single points on VASP's structures and spins, with its own PAW files and its own energies of the elements. It then searched each for a lower electronic state, with the spin free and the atoms held. The structures, the band edges, any change in a larger supercell and any hydrogen-like estimate are taken from the first calculation, so those aren't checked. For a localised carrier only the closed shell at its structure was repeated, since its energy is taken from that.", "formation_energy_from_the_elements_in_mid_gap": {"VASP_eV": 2.97, "dft_eV": 2.98, "difference_as_percent": 0.2}, "search_by_charge": {"+1": "It found no state more than 0.05 eV lower."}}}, "HSE06": {"method": {"name": "HSE06 supercell at one k-point, with the atoms relaxed from where r²SCAN left them after a search in PBEsol, and corrected for its size, with r²SCAN's changes of energy in a larger supercell of 130 atoms", "program": "Our DFT code, after the semilocal runs in VASP 6.6.1, with our own scripts for the search, the relaxations and the size correction", "known_error": "As it's run here, 19 levels of single donors were 0.10 eV from measured ones on average, or 32% of their mean depth. It gave no value for 1 more, which may be the harder ones. The tests of the method as it's run here weren't blind: the calculation, and our rules for which values count, were refined after results on those cases had been seen, though nothing was fitted to them. With an earlier build of VASP, no larger supercell and the atoms held, a blind test missed our pass mark on 20 donors, whose depths were 0.13 eV from measured ones on average (59% of the mean depth)."}, "values": {"host_band_gap_eV": 4.16, "stable_charges": null, "transition_levels": [{"charges": "+1/0", "above_valence_band_eV": null, "below_conduction_band_eV": null}]}}, "DD-RSH-CAM": {"method": {"name": "DD-RSH-CAM supercell at one k-point, with the atoms relaxed from where r²SCAN left them after a search in PBEsol, and corrected for its size, with r²SCAN's changes of energy in a larger supercell of 130 atoms", "program": "Our DFT code, after the semilocal runs in VASP 6.6.1, with our own scripts for the search, the relaxations and the size correction", "known_error": "As it's run here, 20 levels of single donors were 0.15 eV from measured ones on average, or 50% of their mean depth, and mostly too deep. The tests of the method as it's run here weren't blind: the calculation, and our rules for which values count, were refined after results on those cases had been seen, though nothing was fitted to them. With an earlier build of VASP, no larger supercell and the atoms held, a blind test missed our pass mark on 17 donors, whose depths were 0.19 eV from measured ones on average (79% of the mean depth)."}, "values": {"host_band_gap_eV": 5.19, "stable_charges": null, "transition_levels": [{"charges": "+1/0", "above_valence_band_eV": null, "below_conduction_band_eV": null}]}}}, "agreement": "This defect has settled charges or levels only in r²SCAN, so no other functional confirms them.", "formation_energy_from_the_elements_in_mid_gap": {"about": "The guest comes from its element at 0 K, and any atom that it replaces returns to its own, so no compound limits their chemical potentials. The Fermi level is in the middle of HSE06's gap, and each method has its own lowest charge there. The elements have r²SCAN's structures and magnetic orders in each method, but for weak moments and moves worth under 0.05 eV, and any change that r²SCAN found in a larger supercell is added in each. Unless it's noted otherwise, the r²SCAN and rev-vdW-DF2 values are VASP's, shifted by our DFT code's difference from it on single points in r²SCAN. The HSE06 value comes from the same code and supercells as its levels, with no dispersion forces. The rev-vdW-DF2 value comes from single points in VASP on r²SCAN's structures and spins, at each charge within 0.5 eV of the lowest in r²SCAN. HSE06's and rev-vdW-DF2's formation energies haven't been checked against measurements. HSE06's value rests on elemental Ti, and a hybrid is poorly suited to a metal with partly filled d bands.", "r²SCAN": {"program": "VASP, shifted towards our DFT code", "charge": 1, "energy_eV": 2.98}, "HSE06": {"program": "our DFT code", "charge": 1, "energy_eV": 2.67, "by_charge_with_fermi_level_at_valence_band_top_eV": {"+1": 0.6}}, "rev-vdW-DF2": {"program": "VASP, shifted towards our DFT code", "charge": 1, "energy_eV": 3.27}, "agreement": {"on_the_sign": "they agree", "spread_eV": 0.6, "spread_as_percent_of_the_mean_size": 20}}, "explaining_quantities": {"about": "These are for the first supercell, and the charges that came out stable, except those whose energy is only an estimate. Each functional relaxes from the last one's structure, and stops once it's predicted to gain under 8 meV more (16 in r²SCAN, after its first step), so distances may be a few hundredths of an Å off its own minimum, or still the last one's. One k-point can split bonds that should be equal, by as much as 6% for a soft centre in a narrow gap, and so a splitting of that size doesn't show a real distortion. A guest's move off its site may be false too. Orbitals are Kohn–Sham ones at the supercell's one k-point, which misses the band edges, and count from that functional's own valence-band top with no correction for the cell's charge, so they aren't transition levels. The nearest atoms needn't all be bonded.", "host_band_edges_on_r²SCAN's_structure_with_the_mean_potentials_aligned": {"r²SCAN": {"valence_band_top_eV": 0.0, "conduction_band_bottom_eV": 2.83}, "HSE06": {"valence_band_top_eV": -0.73, "conduction_band_bottom_eV": 3.23}}, "host_static_permittivity_in_r²SCAN_principal_values": [23.8, 46.5, 46.5], "r²SCAN": {"moments_and_shares": "within VASP's atomic spheres", "nearest_atoms_of_the_replaced_atom_Å": {"O": [1.89, 1.89, 1.9, 2.13, 2.14, 2.14]}, "by_charge": {"+1": {"nearest_atoms_Å": {"O": [1.54, 1.54, 1.56, 1.57, 2.76, 2.77]}, "guest_off_its_site_Å": 0.52, "largest_move_of_a_host_atom_Å": 0.66, "the_cell's_moment_μB": 0, "highest_filled_orbital": {"eV": 0.01, "percent_on_the_guest": 0}, "lowest_empty_orbital": {"eV": 2.98, "percent_on_the_guest": 0}}, "0": {"is_settled": false, "nearest_atoms_Å": {"O": [1.54, 1.54, 1.56, 1.56, 2.74, 2.75]}, "guest_off_its_site_Å": 0.51, "largest_move_of_a_host_atom_Å": 0.64, "percent_of_the_trapped_carrier_on_the_guest": 0}}}, "HSE06": {"moments_and_shares": "Hirshfeld's and Voronoi's, in our DFT code", "nearest_atoms_of_the_replaced_atom_Å": {"O": [1.85, 1.85, 1.86, 2.18, 2.19, 2.19]}, "by_charge": {"+1": {"is_settled": false, "nearest_atoms_Å": {"O": [1.53, 1.54, 1.56, 1.56, 2.8, 2.82]}, "guest_off_its_site_Å": 0.5, "largest_move_of_a_host_atom_Å": 0.69, "the_cell's_moment_μB": 0, "highest_filled_orbital": {"eV": 0.0, "percent_on_the_guest": 0}, "lowest_empty_orbital": {"eV": 4.39, "percent_on_the_guest": 0}}, "0": {"is_settled": false, "nearest_atoms_Å": {"O": [1.54, 1.54, 1.56, 1.56, 2.79, 2.79]}, "guest_off_its_site_Å": 0.48, "largest_move_of_a_host_atom_Å": 0.67, "the_cell's_moment_μB": 1, "moment_on_the_guest_μB": 0.0, "highest_filled_orbital": {"eV": 2.57, "percent_on_the_guest": 0}, "lowest_empty_orbital": {"eV": 4.38, "percent_on_the_guest": 0}}}}, "DD-RSH-CAM": {"moments_and_shares": "Hirshfeld's and Voronoi's, in our DFT code", "nearest_atoms_of_the_replaced_atom_Å": {"O": [1.84, 1.84, 1.85, 2.19, 2.2, 2.2]}, "by_charge": {"+1": {"is_settled": false, "nearest_atoms_Å": {"O": [1.52, 1.52, 1.55, 1.55, 2.84, 2.87]}, "guest_off_its_site_Å": 0.53, "largest_move_of_a_host_atom_Å": 0.73, "the_cell's_moment_μB": 0, "highest_filled_orbital": {"eV": 0.01, "percent_on_the_guest": 0}, "lowest_empty_orbital": {"eV": 5.43, "percent_on_the_guest": 0}}, "0": {"is_settled": false, "nearest_atoms_Å": {"O": [1.52, 1.52, 1.55, 1.55, 2.83, 2.83]}, "guest_off_its_site_Å": 0.51, "largest_move_of_a_host_atom_Å": 0.7, "the_cell's_moment_μB": 1, "moment_on_the_guest_μB": 0.0, "highest_filled_orbital": {"eV": 1.98, "percent_on_the_guest": 0}, "lowest_empty_orbital": {"eV": 5.39, "percent_on_the_guest": 0}}}}}, "structure": {"host": {"relaxed_in": "r²SCAN", "relaxed_by": "our DFT code", "cell": {"a": 5.68, "c": 6.994}, "sites": [["Ba", "3a", 0, 0, 0], ["Ti", "3a", 0, 0, 0.4865], ["O", "9b", 0.1634, 0.8366, 0.3496]], "starting_structure": "a measured one from the Crystallography Open Database"}, "defect_in_r²SCAN": {"supercell_vectors_Å": [[-5.68, 6.558, -4.663], [2.84, 8.198, 4.663], [5.68, 6.558, -4.663]], "the_16_nearest_atoms_from_the_guest_by_charge_Å": {"+1": [["O", 0.67, 0.4, 1.33], ["O", -1.31, -0.76, -0.28], ["O", 1.09, -0.85, -0.73], ["O", -0.21, 1.37, -0.74], ["O", -0.26, -2.05, 1.82], ["O", -1.93, 0.78, 1.83], ["Ba", 2.64, 1.5, -0.71], ["Ba", -0.32, -0.19, -3.13], ["Ba", -0.32, 3.03, 1.63], ["Ba", 2.5, -1.77, 1.62], ["Ba", -3.1, 1.41, -0.67], ["Ba", -0.3, -3.4, -0.67], ["Ti", -0.2, 3.19, -1.96], ["Ti", 2.58, -1.81, -2.03], ["Ba", -0.34, -0.19, 3.84], ["Ba", -3.02, -1.76, 1.63]], "0, not settled": [["O", 0.0, 1.51, -0.29], ["O", 0.0, -0.79, 1.32], ["O", -1.29, -0.51, -0.72], ["O", 1.28, -0.51, -0.74], ["O", -1.61, 1.27, 1.82], ["O", 1.63, 1.25, 1.83], ["Ba", 0.01, -3.05, -0.73], ["Ba", 0.01, 0.36, -3.14], ["Ba", 2.8, -1.26, 1.61], ["Ba", -2.79, -1.26, 1.64], ["Ba", -2.8, 1.95, -0.68], ["Ba", 2.8, 1.98, -0.67], ["Ti", -2.88, -1.36, -1.99], ["Ti", 2.94, -1.27, -1.98], ["Ba", 0.02, 3.52, 1.63], ["Ba", 0.01, 0.39, 3.87]]}}}, "notes": {"on all the methods": ["Charges from +1 to −1 were calculated, in a supercell of 60 atoms whose images lie 9.8 Å apart. There, at one mean-value k-point, away from Γ, VASP relaxed 43 defect structures with PBEsol, and then, with r²SCAN, the best at each charge that the defect held. A relaxation stops, often at its first step in the second functional, once it is predicted to gain under 4 meV more in the first or 8 meV in the second (16 after its first step), and that gain is counted. One that runs out of steps may have up to 50 meV left. The size correction (after Kumagai and Oba) uses a static permittivity of 24 to 47 by axis. Of the structures in PBEsol, 24 began from random distortions, at charges of +1 and −1, and five of these came to no usable end. Where PBEsol left other forms near the best there, the lowest few were relaxed in r²SCAN too. Last, four in PBEsol began from the best structure of a nearby charge. That stage, with its finds carried to nearby charges, lowered the first supercell's own state by 0.13 eV at +1.", "Only the nearest neighbours are listed, so longer bonds may be left out.", "Every value leaves out spin–orbit coupling, which in r²SCAN hardly changes the host's gap.", "The host was relaxed with its symmetry kept. On a coarser k-mesh that both codes took, VASP's gap with the supercell's PAW files differs from our DFT code's in HSE06 by −0.079 eV (−2.0%), and in DD-RSH-CAM by −0.089 eV (−1.8%). The conduction-band bottom is set by our DFT code's gap, so depths below it from VASP's cells would change by as much against VASP's own.", "DD-RSH-CAM's share of exact exchange comes from the electronic permittivity in r²SCAN, and wasn't made self-consistent. Fitted to the screening in the random-phase approximation on r²SCAN's bands, its inverse range is 1.46 Å⁻¹.", "The search can still miss a lower structure. In 91 settled defects of a random sample, twelve further random starting structures at each charge that they held lowered the least energy at some Fermi level by over 0.1 eV in 11, in r²SCAN's first supercell. The median of those falls was 0.4 eV (17% of the gap), and the largest 1.9 eV. Counting unstable charges too, 27 of 424 states fell by over 0.1 eV. This record's values include no such further random structures.", "At a charge of +1, the stage with random starts replaced the search's earlier state, for a gain of under 0.5 eV. That earlier state didn't go on to any larger supercell or hybrid, where it could be the lower. ", "To scale any error here, 0.1 eV is 2.5% of this crystal's gap in HSE06. The tests and other runs of ours that the methods' notes cite mostly used earlier builds of the programs."], "on r²SCAN": ["Aligned by the mean electrostatic potential, HSE06's valence-band top lies 0.73 eV below r²SCAN's, and its conduction-band bottom 0.41 eV above r²SCAN's, whose gap is 2.83 eV with the supercell's settings. Unless it is said below, a deep level stays put while those edges move, so its depth changes by that edge's shift.", "With r²SCAN, VASP also relaxed the states that are stable or nearly so in a larger supercell, of 130 atoms whose images lie 12.7 Å apart, and corrected them likewise. That changed their energies by +0.18 eV at +1, 0.00 eV at 0 with the electron trapped and +0.07 eV at −1. The results include those changes, while the structures and the relaxation that follows a capture are the first cell's. Any other charge takes the change of the nearest one that was repeated without a trapped carrier. Counting from the valence-band top, the first cell alone gave (+1/0) at 3.79 eV. Not all of that is settled. A still larger cell might move (+1/0) and the formation energy by up to as much again, either way.", "It isn't known whether the defect can turn negative.", "At a charge of +1, it has 4 O at 1.54 to 1.57 Å, where Ti had 6 O at 1.87 to 2.16 Å (of which 2 O are now 2.76 Å away), and lies 0.5 Å off the site. At a charge of 0 the defect has the localised electron. 65% of its orbital is on one Ti, with 12% in all on two more Ti nearby. The first Ti's 6 bonds to O, of 1.85 to 2.20 Å, change by between −0.16 and +0.20 Å. A bond forms between one O and one P, which close from 2.76 to 1.54 Å. A bond breaks between one O and one P, which part from 1.54 to 2.75 Å.", "At a charge of −1 it or the atoms near it can rearrange, but the best such structure that was found misses being stable by 0.14 eV where it comes nearest: it has 3 O at 1.65 Å, where Ti had 6 O at 1.87 to 2.16 Å (of which 3 O are now 2.63 Å away), and lies 0.5 Å off the site.", "The following capture's numbers are only for information, and aren't settled, since the energy of one of its two charges isn't. At a charge of 0 the defect can capture a hole from the valence-band top, which frees 3.60 eV. The atoms then move, by 1.5 amu^½ Å in mass-weighted distance, and give 0.68 eV to phonons, so the emission peaks at 2.92 eV. Of that relaxation, 0.34 eV is the correction for the cell's size, mostly for the ions' polarisation beyond it. The motion and its forces are only those within the cell. By the forces that set off that motion, the phonons' mean energy is 79 meV, and so the Huang–Rhys factor is 8.7. That makes the band 0.55 eV wide at half its height in the cold, and 0.57 eV at 300 K. The two states' parabolas cross 3.1 eV up, which is the classical barrier to capture without light. Any error in HSE06's gap passes into these energies. The two charges' structures weren't found in matching places and orientations, and copies that are alike in the crystal can differ in energy in this supercell at its one k-point. So the final state was relaxed again from its copy nearest the initial structure, and ended 0.16 eV higher. The forces lead towards that copy, so the relaxation and distance above are to it.", "An electron traps itself beside it by 0.35 eV, and in the perfect crystal by 0.26 eV, so the defect hardly binds it, and the energy and levels at a charge of 0 aren't counted.", "These numbers aren't settled, and are only for information. With the Fermi level at the valence-band top, the formation energy came out at 2.59 eV at a charge of 0 and 6.69 eV at −1. A localised carrier's energy is from an orbital of the distorted cell without it, and moves with its band edge from r²SCAN to HSE06. Counted from the valence-band top, the runs put the level (+1/0) at 3.60 eV.", "O₂ is taken as no richer than at 1000 K and 1 bar, and all else is at 0 K. With the Fermi level less than 1.02 eV above the valence-band top its energy is below zero, so it would form until it had pushed the Fermi level back.", "In such a compound of Ti, HSE06's gap may be too wide as well as too narrow, and the levels' depths err with it. The edges' error also passes into the formation energies of charged states, and of those with a shallow or localised carrier.", "The chemical potentials rest on energies at 0 K in r²SCAN, by our DFT code, of the elements, the host and any competing phases, each relaxed within its symmetry and searched for lower magnetic states in small cells. Those phases were picked from lists of known and predicted crystals by earlier calculations and learned potentials' estimates, so one may have been missed. Unmeasured cells that seem to be only the host with a little of the guest weren't counted."], "on HSE06": ["Our DFT code then relaxed the perfect cell and four of the defect's structures in HSE06, on the same lattice. The perfect cell's atoms moved by up to 0.04 Å, which gained 0.23 eV, and the defect's structures were given the same moves beforehand. The valence-band top and the gap of 4.16 eV are HSE06's by our DFT code for the crystal's own cell, whose atoms were relaxed likewise, but on a k-mesh and with its symmetry kept. That widened the gap by 0.20 eV.", "The study in r²SCAN has these doubts. An electron traps itself beside it by 0.35 eV, and in the perfect crystal by 0.26 eV, so the defect hardly binds it, and the energy and levels at a charge of 0 aren't counted. The hybrid started only from its structures, so a level beside a charge of 0 isn't settled here either.", "At each structure's end our DFT code searched for a lower electronic state, with the net spin free. The atoms were held in that search, so it can miss a state that is lower only once they have moved. For the states that count it found none more than 0.03 eV lower.", "With r²SCAN, VASP also relaxed the states that are stable or nearly so in a larger supercell, of 130 atoms whose images lie 12.7 Å apart, and corrected them likewise. That changed their energies by +0.18 eV at +1, 0.00 eV at 0 and +0.07 eV at −1. HSE06 wasn't run in that cell, and its energies at those charges are given the same changes. A still larger cell might move a level by up to as much again, either way. Any other charge takes the change of the nearest one that was repeated without a trapped carrier. Where its own electron is spread and not trapped, that state takes the change of the one without it.", "As the Fermi level rises through the gap, the defect's charge seems to go from +1 to 0. (+1/0) isn't settled, and came out 3.57 eV above the valence-band top and 0.59 eV below the conduction-band bottom. No negative state was found to be stable in the gap (but no starting structure put a second electron into the first one's distortion).", "Counting from the valence-band top, the study from r²SCAN's energies, in HSE06's gap of 3.96 eV on r²SCAN's structure, has (+1/0) at 3.60 eV. That study's energy at a charge of 0 isn't plain r²SCAN's, whose self-interaction tends to spread a carrier. The trapped electron's energy is taken from its orbital, as calculated in the same structure without that carrier. Not all of that study's levels are settled.", "At a charge of +1, it has 4 O at 1.53 to 1.56 Å, where Ti had 6 O at 1.83 to 2.22 Å (of which 2 O are now 2.81 Å away), and lies 0.5 Å off the site. At a charge of 0, with one unpaired electron and 75% of the atoms' spin on one Ti, it has 4 O at 1.55 Å, where Ti had 6 O at 1.83 to 2.22 Å (of which 2 O are now 2.79 Å away), and lies 0.5 Å off the site.", "At a charge of −1 it can rearrange, but the best such structure that was found misses being stable by 0.25 eV where it comes nearest: it has 3 O at 1.65 Å, where Ti had 6 O at 1.83 to 2.22 Å (of which 3 O are now 2.65 to 2.68 Å away), and lies 0.5 Å off the site.", "The defect's own relaxation in HSE06 gained 0.21 eV at +1, 0.23 eV at 0 and 0.17 eV at −1. With self-interaction taken out, the study in r²SCAN traps an electron 0.36 eV from the conduction-band bottom, at a charge of 0. Methods can differ by half an eV or more on such a carrier, even on one structure.", "The following capture's numbers are only for information, and aren't settled, since its level isn't. At a charge of 0 the defect can capture a hole from the valence-band top, which frees 3.57 eV. The atoms then move, by 2.7 amu^½ Å in mass-weighted distance, and give 0.91 eV to phonons, so the emission peaks at 2.67 eV. Of that relaxation, 0.07 eV is the correction for the cell's size, mostly for the ions' polarisation beyond it. The motion and its forces are only those within the cell. By the forces that set off that motion, the phonons' mean energy is 71 meV, and so the Huang–Rhys factor is 13. That makes the band 0.60 eV wide at half its height in the cold, and 0.64 eV at 300 K. The two states' parabolas cross 2.0 eV up, which is the classical barrier to capture without light. Any error in HSE06's gap passes into these energies. The two charges' structures weren't found in matching places and orientations, and copies that are alike in the crystal can differ in energy in this supercell at its one k-point. So the final state was relaxed again from its copy nearest the initial structure, and ended 0.17 eV higher. The relaxation above is to the state as first found, and is unsure by at least that difference, which is 18% of it.", "In such a compound of Ti, HSE06's gap may be too wide as well as too narrow, and the levels' depths err with it."], "on DD-RSH-CAM": ["Our DFT code then relaxed the perfect cell and four of the defect's structures in DD-RSH-CAM, on the same lattice. The perfect cell's atoms moved by up to 0.04 Å, which gained 0.33 eV, and the defect's structures were given the same moves beforehand. The valence-band top and the gap of 5.19 eV are DD-RSH-CAM's by our DFT code for the crystal's own cell, whose atoms were relaxed likewise, but on a k-mesh and with its symmetry kept. That widened the gap by 0.26 eV. DD-RSH-CAM's share of exact exchange falls from 100% at short range to 19% at long range, which is the inverse of the crystal's electronic permittivity, and is half way between at 0.3 Å. Where a band edge is made of d levels whose shell isn't full, DD-RSH-CAM's gap can be far too wide: by 1 to 3 eV in the monoxides from MnO to NiO (Liu et al., 2020, J. Phys.: Condens. Matter 32, 015502). In our tests it is 0.7 eV too wide in TiO₂, whose shell is empty, and in LiCoO₂, whose cobalt has no moment, it is 6.5 eV where HSE06 gives 4.2.", "The study in r²SCAN has these doubts. An electron traps itself beside it by 0.35 eV, and in the perfect crystal by 0.26 eV, so the defect hardly binds it, and the energy and levels at a charge of 0 aren't counted. The hybrid started only from its structures, so a level beside a charge of 0 isn't settled here either.", "At each structure's end our DFT code searched for a lower electronic state, with the net spin free. The atoms were held in that search, so it can miss a state that is lower only once they have moved. For the states that count it found none more than 0.03 eV lower.", "With r²SCAN, VASP also relaxed the states that are stable or nearly so in a larger supercell, of 130 atoms whose images lie 12.7 Å apart, and corrected them likewise. That changed their energies by +0.18 eV at +1, 0.00 eV at 0 and +0.07 eV at −1. DD-RSH-CAM wasn't run in that cell, and its energies at those charges are given the same changes. A still larger cell might move a level by up to as much again, either way. Any other charge takes the change of the nearest one that was repeated without a trapped carrier. Where its own electron is spread and not trapped, that state takes the change of the one without it.", "As the Fermi level rises through the gap, the defect's charge seems to go from +1 to 0. (+1/0) isn't settled, and came out 3.93 eV above the valence-band top and 1.26 eV below the conduction-band bottom. No negative state was found to be stable in the gap (but no starting structure put a second electron into the first one's distortion).", "Counting from the valence-band top, the study from r²SCAN's energies, in HSE06's gap of 4.0 eV, has (+1/0) at 3.60 eV. That puts (+1/0) 0.36 eV below HSE06's conduction-band bottom. That study's energy at a charge of 0 isn't plain r²SCAN's, whose self-interaction tends to spread a carrier. The trapped electron's energy is taken from its orbital, as calculated in the same structure without that carrier. Not all of that study's levels are settled.", "At a charge of +1, it has 4 O at 1.52 to 1.55 Å, where Ti had 6 O at 1.82 to 2.22 Å (of which 2 O are now 2.84 to 2.87 Å away), and lies 0.5 Å off the site, and 2 O atoms have moved 0.6 to 0.7 Å towards the defect's site. At a charge of 0, with one unpaired electron and 82% of the atoms' spin on one Ti, it has 4 O at 1.53 Å, where Ti had 6 O at 1.82 to 2.22 Å (of which 2 O are now 2.83 Å away), and lies 0.5 Å off the site, and 2 O atoms have moved 0.6 to 0.7 Å towards the defect's site.", "At a charge of −1 it can rearrange, but the best such structure that was found misses being stable by 0.20 eV where it comes nearest: it has 3 O at 1.63 Å, where Ti had 6 O at 1.82 to 2.22 Å (of which 3 O are now 2.71 Å away), and lies 0.5 Å off the site.", "The defect's own relaxation in DD-RSH-CAM gained 0.29 eV at +1, 0.37 eV at 0 and 0.25 eV at −1. With self-interaction taken out, the study in r²SCAN traps an electron 0.36 eV from the conduction-band bottom, at a charge of 0. Methods can differ by half an eV or more on such a carrier, even on one structure.", "The following capture's numbers are only for information, and aren't settled, since its level isn't. At a charge of 0 the defect can capture a hole from the valence-band top, which frees 3.93 eV. The atoms then move, by 3.1 amu^½ Å in mass-weighted distance, and give 1.08 eV to phonons, so the emission peaks at 2.85 eV. Of that relaxation, 0.04 eV is the correction for the cell's size, mostly for the ions' polarisation beyond it. The motion and its forces are only those within the cell. By the forces that set off that motion, the phonons' mean energy is 74 meV, and so the Huang–Rhys factor is 15. That makes the band 0.67 eV wide at half its height in the cold, and 0.71 eV at 300 K. The two states' parabolas cross 1.9 eV up, which is the classical barrier to capture without light. Any error in DD-RSH-CAM's gap passes into these energies. The two charges' structures weren't found in matching places and orientations, and copies that are alike in the crystal can differ in energy in this supercell at its one k-point. So the final state was relaxed again from its copy nearest the initial structure, and ended 0.18 eV higher. The relaxation above is to the state as first found, and is unsure by at least that difference, which is 17% of it."]}, "run_times": ["HSE06 single point, with a search for lower states, in our DFT code, 2 runs (60 atoms): 92 to 247 s each on 8 vCPUs (AMD EPYC).", "HSE06 relaxation, with a search for lower states, in our DFT code, 6 runs (60 atoms): 240 to 1,445 s each on 8 vCPUs (AMD EPYC, Intel Xeon).", "HSE06 band edges of the host in our DFT code (5 atoms): 7 s on 16 vCPUs (AMD EPYC).", "HSE06 relaxation of the host's own cell in our DFT code (5 atoms): 13 s on 8 vCPUs (AMD EPYC).", "HSE06 band edges of the host in our DFT code (5 atoms): 16 s on 8 vCPUs (Intel Xeon).", "DD-RSH-CAM single point, with a search for lower states, in our DFT code, 2 runs (60 atoms): 210 to 341 s each on 8 vCPUs (AMD EPYC, Intel Xeon).", "DD-RSH-CAM relaxation, with a search for lower states, in our DFT code, 6 runs (60 atoms): 403 to 2,856 s each on 8 vCPUs (AMD EPYC, Intel Xeon).", "DD-RSH-CAM band edges of the host in our DFT code (5 atoms): 13 s on 16 vCPUs (AMD EPYC).", "DD-RSH-CAM relaxation of the host's own cell in our DFT code (5 atoms): 23 s on 8 vCPUs (AMD EPYC).", "DD-RSH-CAM band edges of the host in our DFT code (5 atoms): 83 s on 8 vCPUs (Intel Xeon).", "HSE06 single point of a reference in our DFT code, 2 runs (2 to 4 atoms): 20 to 37 s each on 8 vCPUs (AMD EPYC).", "r²SCAN single point, with a search for lower states, in our DFT code, 3 runs (60 atoms): 25 to 76 s each on 8 vCPUs (AMD EPYC, Intel Xeon).", "r²SCAN single point of a reference in our DFT code, 2 runs (2 to 4 atoms): 3 to 6 s each on 8 vCPUs (AMD EPYC)."]}